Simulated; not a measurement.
{"series": "Capture at the levels of Al_Ga–v_Zn in crystalline InGaZnO₄, with Ga and Zn ordered in rows", "what_changes": "the charge", "about": "These values are gathered from the members' own records, and the series may have further members that aren't given here. A pair of members is compared in the methods that have both. The methods disagree on it if two put it in opposite orders, each by more than any stated margin, and it's otherwise too close to tell if one is within that margin. Signs are counted likewise. A percentage is null where the mean size is within the margin. Agreement between methods doesn't show that they're right.", "quantities": [{"quantity": "the level above the valence band, in eV", "methods_and_checks": ["DFT, in supercells of 120 to 224 sites, with the screened hybrid HSE06, r²SCAN with 1/ε∞ of exact exchange (DD-r²SCAN), the middle-range hybrid HISS and plain r²SCAN. Each has its own band edges and its own curves, along the line between the two charges' minima. A small v is a vacancy. HSE06's levels passed their lab check, missing 55 measured ones, mostly in Si, Ge and GaN, by 0.13 eV on average (10% of the gap), while HISS's and r²SCAN's failed it. HSE06's differences within a host missed by 0.14 eV, nearly their own mean size, its only three in oxides were about 0.4 eV too shallow, and no gate oxide or silicon nitride was checked."], "members": [{"member": "(+1/0)", "note": "0 is never the stable charge. Its own record has further notes.", "HSE06": 1.3, "DD-r²SCAN": 1.87, "HISS": 1.83, "r²SCAN": 0.33}, {"member": "(-1/-2)", "note": "-1 is never the stable charge. Its own record has further notes.", "HSE06": 1.13, "DD-r²SCAN": 1.81, "HISS": 1.7, "r²SCAN": 0.52}], "agreement": {"margin": 0.03, "all methods": {"on_each_member's_sign": {"disagree": 0}, "on_each_pair's_order": {"agree": 0}}, "DD-r²SCAN against HSE06": {"on_each_member's_sign": {"disagree": 0}, "on_each_pair's_order": {"disagree": 0}, "mean_difference": 0.625, "mean_absolute_difference_as_percent_of_the_mean_size": 51.4, "mean_absolute_difference_in_changes_between_members_as_percent_of_their_mean_size": 64.7}, "HISS against HSE06": {"on_each_member's_sign": {"disagree": 0}, "on_each_pair's_order": {"disagree": 0}, "mean_difference": 0.55, "mean_absolute_difference_as_percent_of_the_mean_size": 45.3, "mean_absolute_difference_in_changes_between_members_as_percent_of_their_mean_size": 23.5}, "r²SCAN against HSE06": {"on_each_member's_sign": {"disagree": 0}, "on_each_pair's_order": {"agree": 0}, "mean_difference": -0.79, "mean_absolute_difference_as_percent_of_the_mean_size": 65.0, "mean_absolute_difference_in_changes_between_members_as_percent_of_their_mean_size": 211.8}}}, {"quantity": "the mean of the two charges' relaxation energies, in eV", "methods_and_checks": ["DFT, in supercells of 120 to 224 sites, with the screened hybrid HSE06, r²SCAN with 1/ε∞ of exact exchange (DD-r²SCAN), the middle-range hybrid HISS and plain r²SCAN. Each has its own band edges and its own curves, along the line between the two charges' minima. A small v is a vacancy. These missed their lab check: 20 in HSE06, mostly in GaN, were too large by 0.17 eV on average (53% of their mean), as an offset and not a factor, though changes within a host were good to 28%."], "members": [{"member": "(+1/0)", "note": "0 is never the stable charge. Its own record has further notes. r²SCAN's rests on an extended curve.", "HSE06": 1.42, "DD-r²SCAN": 1.55, "HISS": 1.65, "r²SCAN": 0.99}, {"member": "(-1/-2)", "note": "-1 is never the stable charge. Its own record has further notes. r²SCAN's rests on an extended curve.", "HSE06": 1.08, "DD-r²SCAN": 1.31, "HISS": 1.41, "r²SCAN": 0.38}], "agreement": {"margin": 0.03, "all methods": {"on_each_member's_sign": {"disagree": 0}, "on_each_pair's_order": {"disagree": 0}}, "DD-r²SCAN against HSE06": {"on_each_member's_sign": {"disagree": 0}, "on_each_pair's_order": {"disagree": 0}, "mean_difference": 0.18, "mean_absolute_difference_as_percent_of_the_mean_size": 14.4, "mean_absolute_difference_in_changes_between_members_as_percent_of_their_mean_size": 29.4}, "HISS against HSE06": {"on_each_member's_sign": {"disagree": 0}, "on_each_pair's_order": {"disagree": 0}, "mean_difference": 0.28, "mean_absolute_difference_as_percent_of_the_mean_size": 22.4, "mean_absolute_difference_in_changes_between_members_as_percent_of_their_mean_size": 29.4}, "r²SCAN against HSE06": {"on_each_member's_sign": {"disagree": 0}, "on_each_pair's_order": {"disagree": 0}, "mean_difference": -0.565, "mean_absolute_difference_as_percent_of_the_mean_size": 45.2, "mean_absolute_difference_in_changes_between_members_as_percent_of_their_mean_size": 79.4}}}, {"quantity": "the classical barrier to capturing an electron, in eV, where the level is in the gap and the curves give one under 2.5", "methods_and_checks": ["DFT, in supercells of 120 to 224 sites, with the screened hybrid HSE06, r²SCAN with 1/ε∞ of exact exchange (DD-r²SCAN), the middle-range hybrid HISS and plain r²SCAN. Each has its own band edges and its own curves, along the line between the two charges' minima. A small v is a vacancy. These missed their lab check: half of 16 in HSE06 were 0.12 to 2.3 eV where the measured activation energy is under 0.09, so a high one doesn't show that the real capture is slow."], "members": [{"member": "(+1/0)", "note": "0 is never the stable charge. Its own record has further notes. r²SCAN's rests on an extended curve.", "HSE06": 0.0, "DD-r²SCAN": 0.05, "HISS": 0.03, "r²SCAN": 0.01}, {"member": "(-1/-2)", "note": "-1 is never the stable charge. Its own record has further notes.", "HSE06": 0.04}]}, {"quantity": "the classical barrier to capturing a hole, in eV, where the level is in the gap and the curves give one under 2.5", "methods_and_checks": ["DFT, in supercells of 120 to 224 sites, with the screened hybrid HSE06, r²SCAN with 1/ε∞ of exact exchange (DD-r²SCAN), the middle-range hybrid HISS and plain r²SCAN. Each has its own band edges and its own curves, along the line between the two charges' minima. A small v is a vacancy. These missed their lab check: half of 16 in HSE06 were 0.12 to 2.3 eV where the measured activation energy is under 0.09, so a high one doesn't show that the real capture is slow."], "members": [{"member": "(+1/0)", "note": "0 is never the stable charge. Its own record has further notes. HSE06's, DD-r²SCAN's, HISS's and r²SCAN's rest on an extended curve.", "HSE06": 0.0, "DD-r²SCAN": 0.05, "HISS": 0.02, "r²SCAN": 0.07}, {"member": "(-1/-2)", "note": "-1 is never the stable charge. Its own record has further notes. HSE06's, DD-r²SCAN's, HISS's and r²SCAN's rest on an extended curve.", "HSE06": 0.0, "DD-r²SCAN": 0.09, "HISS": 0.02, "r²SCAN": 0.02}], "agreement": {"margin": 0.03, "all methods": {"on_each_member's_sign": {"agree": 0, "disagree": 0}, "on_each_pair's_order": {"agree": 0}}, "DD-r²SCAN against HSE06": {"on_each_member's_sign": {"agree": 0, "disagree": 0}, "on_each_pair's_order": {"agree": 0, "disagree": 0}, "mean_difference": 0.07, "mean_absolute_difference_as_percent_of_the_mean_size": null, "mean_absolute_difference_in_changes_between_members_as_percent_of_their_mean_size": null}, "HISS against HSE06": {"on_each_member's_sign": {"agree": 0, "disagree": 0}, "on_each_pair's_order": {"agree": 0, "disagree": 0}, "mean_difference": 0.02, "mean_absolute_difference_as_percent_of_the_mean_size": null, "mean_absolute_difference_in_changes_between_members_as_percent_of_their_mean_size": null}, "r²SCAN against HSE06": {"on_each_member's_sign": {"agree": 0, "disagree": 0}, "on_each_pair's_order": {"agree": 0, "disagree": 0}, "mean_difference": 0.045, "mean_absolute_difference_as_percent_of_the_mean_size": null, "mean_absolute_difference_in_changes_between_members_as_percent_of_their_mean_size": null}}}]}